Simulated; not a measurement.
{"formula": "Ra2YNbO6", "space_group": "Fm-3m", "property": "relaxed structure and formation energy", "method": {"name": "r²SCAN", "program": "dft", "known_error": "On oxides and halides in our tests, it missed measured formation enthalpies by 0.07 eV per atom and volumes by 1% on average."}, "notes": ["A learned potential took the relaxation's first steps, and DFT finished it. No distortion of lower symmetry was looked for, except any that an order of spins or orbitals brings, so the crystal may be unstable against one.", "The values with spin–orbit coupling rest on a further run, with no atom moved. All the others leave it out.", "The hull is built from a list of measured and predicted phases of these elements, in the same method. Most of those were relaxed by a learned potential and then loosely by DFT, which in a few left the potential's cell as it was.", "In our tests the cohesive energies of 22 transition metals missed by 0.4 eV per atom on average, and a compound carries its elements' errors in proportion.", "The formation energy is relative to bcc Ra, hcp Y (ferromagnetic in r²SCAN, unlike the real metal; the moments lower that metal by about 40 meV per Y atom), bcc Nb and O₂ molecules.", "Our list of phases has no other structure of this formula, so none was compared.", "Nearly all the compounds of Ra from which the hull is built are copies of like elements' compounds, so a missing competing phase is likelier than usual.", "Radium has no stable isotope, so this crystal is radioactive.", "In a wide-gap oxide of Ti, V, Nb, Ta, Mo or W, the gap in r²SCAN is typically 0 to 15% below the measured edge of absorption, by our tests."], "structure": {"cell": {"a": 8.541}, "sites": [["Ra", "8c", 0.25, 0.25, 0.25], ["Y", "4a", 0, 0, 0], ["Nb", "4b", 0.5, 0.5, 0.5], ["O", "24e", 0.2649, 0, 0]], "relaxed_in": "r²SCAN", "before_relaxation": {"source": "a guess, made by putting other elements into another crystal's structure, with its cell estimated from like compounds, by learned potentials and a fit to DFT's volumes", "space_group": "Fm-3m", "cell": {"a": 8.547}, "sites": [["Ra", "8c", 0.25, 0.25, 0.25], ["Y", "4a", 0, 0, 0], ["Nb", "4b", 0.5, 0.5, 0.5], ["O", "24e", 0.2643, 0, 0]]}}, "values": {"formation_energy_eV_per_atom": -3.332, "energy_above_hull_meV_per_atom": 0, "cohesive_energy_eV_per_atom": 6.38, "band_gap_eV": 3.49, "gap_is_direct": false, "least_direct_gap_eV": 3.51, "density_g_per_cm3": 7.78, "volume_Å3_per_atom": 15.58, "magnetic_order": "none", "formation_energy_with_spin_orbit_eV_per_atom": -3.331, "band_gap_with_spin_orbit_eV": 3.49, "least_direct_gap_with_spin_orbit_eV": 3.51, "dimensions_of_bonding": 3, "is_polar": false, "nearest_neighbours_Å": {"Nb–O": 2.01, "Y–O": 2.26, "Ra–O": 3.02}, "neighbours": {"Ra": "12 O at 3.02 Å [RaO₁₂ cuboctahedron]", "Y": "6 O at 2.26 Å [YO₆ octahedron]", "Nb": "6 O at 2.01 Å [NbO₆ octahedron]", "O": "1 Nb at 2.01 Å, 1 Y at 2.26 Å and 4 Ra at 3.02 Å"}, "shortest_distances_of_other_pairs_Å": {"Ra–Y": 3.7, "Ra–Nb": 3.7}, "lowest_mixture_of_other_formulas": [{"formula": "Ra4Nb2O9", "space_group": "P6_3/m", "share_of_atoms": 0.75, "formation_energy_eV_per_atom": -3.05, "structure_is_by_analogy": true}, {"formula": "Y2O3", "space_group": "Ia-3", "share_of_atoms": 0.25, "formation_energy_eV_per_atom": -3.871, "structure_is_from": "the Materials Project"}], "energy_above_that_mixture_meV_per_atom": -77}, "notes_on_the_results": {"notes": ["Through its 12 O, Ra shares faces with 6 Ra, 4 Y and 4 Nb, and corners with 12 Ra. Through its 6 O, Y shares faces with 8 Ra, and corners with 6 Nb. Through its 6 O, Nb shares faces with 8 Ra, and corners with 6 Y.", "The relaxed crystal is itself among the listed phases, one built by analogy with a form of Ba₂PrNbO₆.", "No moments survive from a start with parallel spins.", "The band gap is indirect, from Γ to X. The least direct gap lies at X."]}, "run_times": {"relaxation_and_ground_state": ["The learned potential PET-MAD, first guess at the structure, which DFT may not use (10 atoms): 13 s on 4 vCPUs (AMD EPYC).", "r²SCAN single point, 3 runs (10 atoms): from 6 s (4×4×4 k-mesh) to 18 s (4×4×4 k-mesh, spin-polarised) on 4 vCPUs (Intel Xeon), summing to 32 s.", "r²SCAN relaxation (10 atoms, 4×4×4 k-mesh, 5 steps): 23 s on 4 vCPUs (Intel Xeon).", "r²SCAN single point with band energies, 2 runs (10 atoms, 4×4×4 k-mesh): 11 s (bands at 12 k-points) and 14 s (bands at 32 k-points) on 4 vCPUs (Intel Xeon).", "r²SCAN+SOC single point with band energies (10 atoms, 4×4×4 k-mesh, bands at 7 k-points): 52 s on 4 vCPUs (Intel Xeon).", "Together these used 9.7 vCPU-minutes."]}}